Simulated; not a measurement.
{"formula": "WSi2", "space_group": "P6_222", "property": "point defect", "of": {"defect": "C on Si's site"}, "method": {"name": "r²SCAN supercell at one k-point, searched from several starting structures in PBEsol, corrected for its size, and set against HSE06's band edges", "program": "VASP 6.6.1, with our DFT code for the band edges and the permittivity, and pydefect 0.10.1 for the correction", "known_error": "This sort of defect wasn't checked systematically, but donors' levels deeper than 0.1 eV were 0.4 eV from measured ones on average, and anion vacancies' 0.6 eV; formation energies were 0.5 eV off for Schottky and Frenkel pairs, nearly all in halides, and a like calculation of neutral oxygen vacancies was 0.8 eV off."}, "notes": ["Charges from +2 to −4 were calculated, in a supercell of 72 atoms whose images lie 10.3 Å apart. There, at one mean-value k-point, away from Γ, VASP relaxed 24 defect structures with PBEsol, and then, with r²SCAN, the best at each charge that the defect held. A relaxation stops, often at its first step in the second functional, once it is predicted to gain under 4 meV more in the first or 8 meV in the second, and that gain is counted. One that runs out of steps may have up to 50 meV left. The size correction (after Kumagai and Oba) uses a static permittivity of 48 to 52 by axis.", "An electron that might trap itself beside it wasn't sought. Only the nearest neighbours are listed, so longer bonds may be left out.", "The remaining notes are on the crystal's structure and ground state.", "A real form can lie above another if it is made at high pressure or temperature. DFT can also misrank two forms, as r²SCAN puts rutile above anatase, and hcp Co above bcc.", "In an intermetallic compound, boride, carbide or silicide of a transition metal, the gap in r²SCAN can be too wide as well as too narrow."], "caution": "Some of these results are doubtful; see the notes after them.", "values": {"host_band_gap_eV": 0.44, "stable_charges": null, "transition_levels": [{"charges": "-1/-2", "above_valence_band_eV": null, "below_conduction_band_eV": null}, {"charges": "-2/-4", "above_valence_band_eV": 0.23, "below_conduction_band_eV": 0.2}], "formation_energy_with_fermi_level_at_valence_band_top_eV": {"-1": null, "-2": 4.49, "-4": 4.96}, "formation_energy_with_fermi_level_in_mid_gap_eV": 4.05, "growth_for_these_energies": {"favours_the_defect": "most", "chemical_potentials_from_elements_at_0_K_eV": {"C": -0.47, "Si": -0.13}, "in_equilibrium_with": ["solid W₃Si₄ from Alexandria", "solid SiC from the Materials Project"]}}, "structure": {"cell": {"a": 4.58, "c": 6.609}, "sites": [["W", "3c", 0.5, 0, 0], ["Si", "6i", 0.1636, 0.3272, 0]], "relaxed_in": "r²SCAN", "starting_structure": "a calculated one from the Materials Project"}, "ground_state": {"method": "r²SCAN", "program": "our DFT code", "energy_above_hull_meV_per_atom": 72, "magnetic_order": "none"}, "notes_on_the_results": {"notes": ["Aligned by the mean electrostatic potential, HSE06's valence-band top lies 0.16 eV below r²SCAN's, and its conduction-band bottom 0.13 eV above r²SCAN's, whose gap is 0.15 eV with the supercell's settings. These values leave out spin–orbit coupling, which narrows the ground state's gap by 0.02 eV. Unless it is said below, a deep level stays put while those edges move, so its depth changes by that edge's shift.", "The level (−1/−2) isn't settled: at a charge of −1, its hole might trap itself in so polar a crystal, and no distortion that would trap it was calculated. Whatever that state's energy, the charges 0 and −2 cross 0.14 eV above the valence-band top and 0.30 eV below the conduction-band bottom. The level (−2/−4) is where those two charges cross, but the charge −3 may be stable between them, since its hole might trap itself in so polar a crystal, and no distortion that would trap it was calculated. The charge of −2 may not be stable at all, since the state at a charge of −3 may lie lower.", "At a charge of 0, it has 4 Si at 2.26 to 2.68 Å and 4 W at 2.35 to 2.63 Å, where Si had 5 Si at 2.56 to 2.67 Å and 5 W at 2.58 to 2.67 Å, and lies 0.3 Å off the site. At a charge of −2, it has 3 Si at 1.97 to 2.86 Å and 3 W at 2.28 to 2.49 Å, where Si had 5 Si at 2.56 to 2.67 Å and 5 W at 2.58 to 2.67 Å, and lies 0.8 Å off the site. At a charge of −4, it has 3 Si at 1.83 to 1.91 Å and 2 W at 2.13 to 2.20 Å, where Si had 5 Si at 2.56 to 2.67 Å and 5 W at 2.58 to 2.67 Å, and lies 1.5 Å off the site.", "These further numbers aren't settled. States at a charge of −1 and −3 aren't counted, since a carrier might trap itself more deeply. If they are counted, then by r²SCAN's own states, at 0, −1, −2, −3 and −4, (−3/−4) lies 0.00 eV inside the valence band, (0/−1) lies 0.03 eV above the valence-band top, (−1/−4) lies 0.20 eV below the conduction-band bottom and the metastable (−1/−2) lies 0.19 eV below the conduction-band bottom. The formation energy in mid-gap is then 4.03 eV, under the conditions of growth that favour the defect most.", "Whether a charge more positive than −1 is stable isn't known, since that turns on an energy that this method can't give.", "These numbers aren't settled, and are only for information. The charges that came out stable are 0, −2 and −4. With the Fermi level at the valence-band top, the formation energy came out at 4.22 eV at a charge of 0 and 4.48 eV or less at −1. A bound isn't a run's energy, but that of the next charge with a weakly bound carrier added. Counted from the valence-band top, the runs put the level (0/−2) at 0.14 eV.", "The remaining notes are on the crystal's structure and ground state.", "The crystal lies 72 meV per atom above another structure of this formula, a measured one (COD 1532195) in space group I4/mmm."]}, "run_times": {"this_property": ["Our DFT code, r²SCAN single point (9 atoms, 100 k-points): 5 s on 4 vCPUs (AMD EPYC).", "Our DFT code, HSE06 single point with band energies (9 atoms, 144 k-points, bands at 3 k-points): 39 s on 16 vCPUs (AMD EPYC).", "Our DFT code, r²SCAN single point with band energies (9 atoms, 245 k-points, bands at 4 k-points): 7 s on 4 vCPUs (AMD EPYC).", "Our DFT code, r²SCAN DFPT Γ-point phonons, permittivity and Born charges with their ground state (9 atoms, 245 k-points, 700-point k-mesh for the density and further k-points of its own for the field's response): 25 s on 16 vCPUs (AMD EPYC).", "pydefect, finite-size charge corrections, 27 runs: 2 to 3 s each on 4 vCPUs, summing to 59 s.", "Its runs, timed or not, include those on the perfect crystal, and any on an element, but not those behind its hull of competing phases."]}}